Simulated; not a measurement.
{"material": "amorphous La₀.₇Y₀.₃O₁.₂₉N₀.₁₄ on 4H-SiC", "family": "amorphous insulators on GaN and silicon carbide", "design": {"channel": "4H-SiC", "host": "La", "guest": "Y", "share": 0.3, "nitrogen": 0.1}, "what": "one periodic stack of amorphous La₀.₇Y₀.₃O₁.₂₉N₀.₁₄ and 4H-SiC(0001), with two interfaces", "formula": "La25Y11C120H24N6O57Si120", "method": "Quenched from the melt with the learned potential PET-MAD, and partly relaxed in r²SCAN with the channel's inner planes held. The barriers use this stack's line-up, HSE06 edges for the channel, and dielectric-dependent PBE0 edges for the vibrating glass. The channel is two mirrored halves, whose backs are capped with hydrogen and face each other across a gap.", "check_against_measurements": {"summary": "Barriers for holes were compared with 18 photoemission values from three groups, mostly of simple oxides on GaN. A change of insulator within one group's values was 0.63 eV off, against 1.03 eV for predicting no change, but among the metal oxides alone it was hardly better than predicting no change. Barriers for electrons failed the same check (1.6 eV off, no better than no change), and oxynitrides, the interface's own dipole and the other properties are unchecked.", "properties": {"barrier for holes": {"bar": "missed, with an error in a change of 0.63 eV, where 0.5 was allowed and predicting no change gives 1.03", "least_change_taken_as_resolved": "0.65 eV"}}, "failed": {"barrier for electrons": "an error in a change of 1.63 eV, against a bar of 0.50 and 1.60 for predicting no change"}}, "known_limit": "Against 12 measured cases on GaN and SiC, ten of this method's conduction edges were within about 0.8 eV, as often high as low. MgO's was about 3 eV too low, and that of an oxide of Al and Ti 1.5 eV too high. So a change in the barrier for electrons between insulators was no better than predicting none.", "caveats": ["By our own rule, a cell is partly crystallised if its cations' strongest Bragg peak is over half a perfect crystal's. Glassy ones have 0.15 to 0.4 of it, and some lie between.", "The hybrid's gaps of these glasses can miss those of real films by about 2 eV either way. Silica's is 9.9 eV against a measured 8.9 (Afanas'ev and Stesmans, 2000), and MgO's barriers on GaN are 2.3 eV for holes and 0.1 for electrons, against a measured 1.2 and 2.8 (Supardan and colleagues, 2019)."], "caution": "Some of these results are doubtful; see the notes after them.", "quench_ps": 13.8, "partly_crystallised": false, "strongest_bragg_peak_of_the_cations": 0.281, "barriers_ev": {"electrons": 0.323, "holes": 0.183}, "r2scan_gap_at_one_k_point_ev": 1.25, "largest_force_left_ev_angstrom": 0.297, "structure_from_learned_potential": {"lattice_angstrom": [[9.228, 5.328, 0.0], [-9.228, 5.328, 0.0], [0.0, 0.0, 47.353]], "sites_fractional": [["Si", 0.0004, 0.4967, 0.577], ["Si", 0.1654, 0.8294, 0.581], ["Si", 0.9982, 0.9957, 0.5787], ["Si", 0.1667, 0.3317, 0.5796], ["Si", 0.3354, 0.6656, 0.579], ["Si", 0.3347, 0.1675, 0.5811], ["Si", 0.5021, 0.5008, 0.5803], ["Si", 0.6659, 0.8335, 0.575], ["Si", 0.5013, 0.0038, 0.5803], ["Si", 0.671, 0.3361, 0.5785], ["Si", 0.8341, 0.6661, 0.5778], ["Si", 0.833, 0.1647, 0.5799], ["C", 0.1687, 0.6664, 0.5656], ["C", 0.3319, 0.9992, 0.567], ["C", 0.1669, 0.1649, 0.5665], ["C", 0.3343, 0.4984, 0.566], ["C", 0.4992, 0.8355, 0.5655], ["C", 0.5005, 0.3334, 0.5663], ["C", 0.6664, 0.6653, 0.565], ["C", 0.8345, 0.0003, 0.565], ["C", 0.6679, 0.1668, 0.5658], ["C", 0.8353, 0.5011, 0.5643], ["C", 0.0017, 0.8321, 0.5654], ["C", 0.0002, 0.3296, 0.5651], ["Si", 0.1672, 0.6671, 0.5258], ["Si", 0.3328, 1.0, 0.5266], ["Si", 0.167, 0.1664, 0.5262], ["Si", 0.3332, 0.4994, 0.526], ["Si", 0.4998, 0.834, 0.5255], ["Si", 0.4995, 0.3331, 0.5262], ["Si", 0.6662, 0.6662, 0.5253], ["Si", 0.8335, 0.0003, 0.5253], ["Si", 0.6668, 0.1666, 0.526], ["Si", 0.8335, 0.5001, 0.5251], ["Si", 0.001, 0.8333, 0.5257], ["Si", 1.0, 0.3323, 0.5256], ["C", 0.1667, 0.5, 0.5124], ["C", 0.3333, 0.8333, 0.5124], ["C", 0.1667, 1.0, 0.5124], ["C", 0.3333, 0.3333, 0.5124], ["C", 0.5, 0.6667, 0.5124], ["C", 0.5, 0.1667, 0.5124], ["C", 0.6667, 0.5, 0.5124], ["C", 0.8333, 0.8333, 0.5124], ["C", 0.6667, 1.0, 0.5124], ["C", 0.8333, 0.3333, 0.5124], ["C", 0.0, 0.6667, 0.5124], ["C", 0.0, 0.1667, 0.5124], ["Si", 0.1667, 0.5, 0.4724], ["Si", 0.3333, 0.8333, 0.4724], ["Si", 0.1667, 1.0, 0.4724], ["Si", 0.3333, 0.3333, 0.4724], ["Si", 0.5, 0.6667, 0.4724], ["Si", 0.5, 0.1667, 0.4724], ["Si", 0.6667, 0.5, 0.4724], ["Si", 0.8333, 0.8333, 0.4724], ["Si", 0.6667, 1.0, 0.4724], ["Si", 0.8333, 0.3333, 0.4724], ["Si", 0.0, 0.6667, 0.4724], ["Si", 0.0, 0.1667, 0.4724], ["C", 0.1667, 0.6667, 0.4591], ["C", 0.3333, 0.0, 0.4591], ["C", 0.1667, 0.1667, 0.4591], ["C", 0.3333, 0.5, 0.4591], ["C", 0.5, 0.8333, 0.4591], ["C", 0.5, 0.3333, 0.4591], ["C", 0.6667, 0.6667, 0.4591], ["C", 0.8333, 0.0, 0.4591], ["C", 0.6667, 0.1667, 0.4591], ["C", 0.8333, 0.5, 0.4591], ["C", 0.0, 0.8333, 0.4591], ["C", 0.0, 0.3333, 0.4591], ["Si", 0.1667, 0.6667, 0.4192], ["Si", 0.3333, 0.0, 0.4192], ["Si", 0.1667, 0.1667, 0.4192], ["Si", 0.3333, 0.5, 0.4192], ["Si", 0.5, 0.8333, 0.4192], ["Si", 0.5, 0.3333, 0.4192], ["Si", 0.6667, 0.6667, 0.4192], ["Si", 0.8333, 0.0, 0.4192], ["Si", 0.6667, 0.1667, 0.4192], ["Si", 0.8333, 0.5, 0.4192], ["Si", 0.0, 0.8333, 0.4192], ["Si", 0.0, 0.3333, 0.4192], ["C", 1.0, 0.5, 0.406], ["C", 0.1667, 0.8333, 0.406], ["C", 0.0, 0.0, 0.406], ["C", 0.1667, 0.3333, 0.406], ["C", 0.3333, 0.6667, 0.406], ["C", 0.3333, 0.1667, 0.406], ["C", 0.5, 0.5, 0.406], ["C", 0.6667, 0.8333, 0.406], ["C", 0.5, 1.0, 0.406], ["C", 0.6667, 0.3333, 0.406], ["C", 0.8333, 0.6667, 0.406], ["C", 0.8333, 0.1667, 0.406], ["Si", 1.0, 0.5, 0.366], ["Si", 0.1667, 0.8333, 0.366], ["Si", 0.0, 0.0, 0.366], ["Si", 0.1667, 0.3333, 0.366], ["Si", 0.3333, 0.6667, 0.366], ["Si", 0.3333, 0.1667, 0.366], ["Si", 0.5, 0.5, 0.366], ["Si", 0.6667, 0.8333, 0.366], ["Si", 0.5, 1.0, 0.366], ["Si", 0.6667, 0.3333, 0.366], ["Si", 0.8333, 0.6667, 0.366], ["Si", 0.8333, 0.1667, 0.366], ["C", 0.1667, 0.6667, 0.3527], ["C", 0.3333, 0.0, 0.3527], ["C", 0.1667, 0.1667, 0.3527], ["C", 0.3333, 0.5, 0.3527], ["C", 0.5, 0.8333, 0.3527], ["C", 0.5, 0.3333, 0.3527], ["C", 0.6667, 0.6667, 0.3527], ["C", 0.8333, 0.0, 0.3527], ["C", 0.6667, 0.1667, 0.3527], ["C", 0.8333, 0.5, 0.3527], ["C", 0.0, 0.8333, 0.3527], ["C", 0.0, 0.3333, 0.3527], ["H", 0.1667, 0.6667, 0.3301], ["H", 0.3333, 0.0, 0.3301], ["H", 0.1667, 0.1667, 0.3301], ["H", 0.3333, 0.5, 0.3301], ["H", 0.5, 0.8333, 0.3301], ["H", 0.5, 0.3333, 0.3301], ["H", 0.6667, 0.6667, 0.3301], ["H", 0.8333, 0.0, 0.3301], ["H", 0.6667, 0.1667, 0.3301], ["H", 0.8333, 0.5, 0.3301], ["H", 0.0, 0.8333, 0.3301], ["H", 0.0, 0.3333, 0.3301], ["Si", 0.9994, 0.4898, 0.999], ["Si", 0.1591, 0.8216, 0.9989], ["Si", 0.0081, 0.002, 0.0009], ["Si", 0.1731, 0.3306, 0.0002], ["Si", 0.3371, 0.6664, 0.9972], ["Si", 0.3349, 0.1678, 0.0014], ["Si", 0.5021, 0.506, 0.0068], ["Si", 0.6766, 0.8629, 0.0003], ["Si", 0.4902, 0.998, 0.9973], ["Si", 0.6713, 0.338, 0.9965], ["Si", 0.8287, 0.6742, 0.9988], ["Si", 0.8195, 0.1364, 0.9997], ["C", 0.1668, 0.6596, 0.0122], ["C", 0.3268, 0.9955, 0.0127], ["C", 0.1713, 0.1676, 0.0146], ["C", 0.3328, 0.5016, 0.0141], ["C", 0.4981, 0.8366, 0.0122], ["C", 0.5052, 0.3365, 0.0133], ["C", 0.667, 0.6785, 0.0128], ["C", 0.8451, 0.9984, 0.0175], ["C", 0.6639, 0.1656, 0.0108], ["C", 0.835, 0.5041, 0.0111], ["C", 0.9993, 0.8308, 0.0132], ["C", 0.9958, 0.3203, 0.0112], ["Si", 0.1669, 0.6656, 0.0524], ["Si", 0.3319, 0.9984, 0.0527], ["Si", 0.1668, 0.1665, 0.0537], ["Si", 0.3328, 0.5007, 0.0538], ["Si", 0.4993, 0.834, 0.0524], ["Si", 0.5013, 0.3336, 0.0536], ["Si", 0.6672, 0.6698, 0.0534], ["Si", 0.8354, 0.0001, 0.0551], ["Si", 0.6663, 0.1668, 0.052], ["Si", 0.8339, 0.5009, 0.0521], ["Si", 0.9998, 0.8326, 0.053], ["Si", 0.9984, 0.33, 0.0523], ["C", 0.1667, 0.5, 0.0664], ["C", 0.3333, 0.8333, 0.0664], ["C", 0.1667, 1.0, 0.0664], ["C", 0.3333, 0.3333, 0.0664], ["C", 0.5, 0.6667, 0.0664], ["C", 0.5, 0.1667, 0.0664], ["C", 0.6667, 0.5, 0.0664], ["C", 0.8333, 0.8333, 0.0664], ["C", 0.6667, 1.0, 0.0664], ["C", 0.8333, 0.3333, 0.0664], ["C", 0.0, 0.6667, 0.0664], ["C", 0.0, 0.1667, 0.0664], ["Si", 0.1667, 0.5, 0.1063], ["Si", 0.3333, 0.8333, 0.1063], ["Si", 0.1667, 1.0, 0.1063], ["Si", 0.3333, 0.3333, 0.1063], ["Si", 0.5, 0.6667, 0.1063], ["Si", 0.5, 0.1667, 0.1063], ["Si", 0.6667, 0.5, 0.1063], ["Si", 0.8333, 0.8333, 0.1063], ["Si", 0.6667, 1.0, 0.1063], ["Si", 0.8333, 0.3333, 0.1063], ["Si", 0.0, 0.6667, 0.1063], ["Si", 0.0, 0.1667, 0.1063], ["C", 0.1667, 0.6667, 0.1197], ["C", 0.3333, 0.0, 0.1197], ["C", 0.1667, 0.1667, 0.1197], ["C", 0.3333, 0.5, 0.1197], ["C", 0.5, 0.8333, 0.1197], ["C", 0.5, 0.3333, 0.1197], ["C", 0.6667, 0.6667, 0.1197], ["C", 0.8333, 0.0, 0.1197], ["C", 0.6667, 0.1667, 0.1197], ["C", 0.8333, 0.5, 0.1197], ["C", 0.0, 0.8333, 0.1197], ["C", 0.0, 0.3333, 0.1197], ["Si", 0.1667, 0.6667, 0.1595], ["Si", 0.3333, 0.0, 0.1595], ["Si", 0.1667, 0.1667, 0.1595], ["Si", 0.3333, 0.5, 0.1595], ["Si", 0.5, 0.8333, 0.1595], ["Si", 0.5, 0.3333, 0.1595], ["Si", 0.6667, 0.6667, 0.1595], ["Si", 0.8333, 0.0, 0.1595], ["Si", 0.6667, 0.1667, 0.1595], ["Si", 0.8333, 0.5, 0.1595], ["Si", 0.0, 0.8333, 0.1595], ["Si", 0.0, 0.3333, 0.1595], ["C", 1.0, 0.5, 0.1727], ["C", 0.1667, 0.8333, 0.1727], ["C", 0.0, 0.0, 0.1727], ["C", 0.1667, 0.3333, 0.1727], ["C", 0.3333, 0.6667, 0.1727], ["C", 0.3333, 0.1667, 0.1727], ["C", 0.5, 0.5, 0.1727], ["C", 0.6667, 0.8333, 0.1727], ["C", 0.5, 1.0, 0.1727], ["C", 0.6667, 0.3333, 0.1727], ["C", 0.8333, 0.6667, 0.1727], ["C", 0.8333, 0.1667, 0.1727], ["Si", 1.0, 0.5, 0.2127], ["Si", 0.1667, 0.8333, 0.2127], ["Si", 0.0, 0.0, 0.2127], ["Si", 0.1667, 0.3333, 0.2127], ["Si", 0.3333, 0.6667, 0.2127], ["Si", 0.3333, 0.1667, 0.2127], ["Si", 0.5, 0.5, 0.2127], ["Si", 0.6667, 0.8333, 0.2127], ["Si", 0.5, 1.0, 0.2127], ["Si", 0.6667, 0.3333, 0.2127], ["Si", 0.8333, 0.6667, 0.2127], ["Si", 0.8333, 0.1667, 0.2127], ["C", 0.1667, 0.6667, 0.226], ["C", 0.3333, 0.0, 0.226], ["C", 0.1667, 0.1667, 0.226], ["C", 0.3333, 0.5, 0.226], ["C", 0.5, 0.8333, 0.226], ["C", 0.5, 0.3333, 0.226], ["C", 0.6667, 0.6667, 0.226], ["C", 0.8333, 0.0, 0.226], ["C", 0.6667, 0.1667, 0.226], ["C", 0.8333, 0.5, 0.226], ["C", 0.0, 0.8333, 0.226], ["C", 0.0, 0.3333, 0.226], ["H", 0.1667, 0.6667, 0.2486], ["H", 0.3333, 0.0, 0.2486], ["H", 0.1667, 0.1667, 0.2486], ["H", 0.3333, 0.5, 0.2486], ["H", 0.5, 0.8333, 0.2486], ["H", 0.5, 0.3333, 0.2486], ["H", 0.6667, 0.6667, 0.2486], ["H", 0.8333, 0.0, 0.2486], ["H", 0.6667, 0.1667, 0.2486], ["H", 0.8333, 0.5, 0.2486], ["H", 0.0, 0.8333, 0.2486], ["H", 0.0, 0.3333, 0.2486], ["La", 0.6992, 0.564, 0.71], ["O", 0.4988, 0.0077, 0.6146], ["Y", 0.6446, 0.0674, 0.9341], ["O", 0.2209, 0.1286, 0.8682], ["O", 0.4924, 0.672, 0.7856], ["La", 0.2238, 0.0022, 0.9347], ["O", 0.9373, 0.6408, 0.7298], ["O", 0.3448, 0.1843, 0.9672], ["O", 0.6586, 0.1441, 0.8915], ["Y", 0.9834, 0.3296, 0.6418], ["O", 0.6826, 0.3458, 0.6124], ["O", 0.8678, 0.892, 0.8553], ["O", 0.5439, 0.7714, 0.6648], ["O", 0.3501, 0.6719, 0.6131], ["O", 0.9944, 0.486, 0.611], ["O", 0.1382, 0.7997, 0.9645], ["Y", 0.7687, 0.6614, 0.8421], ["La", 0.3568, 0.8333, 0.6473], ["La", 0.0122, 0.2537, 0.7581], ["O", 0.5458, 0.9646, 0.7373], ["O", 0.1567, 0.8118, 0.6156], ["O", 0.5427, 0.0582, 0.677], ["O", 0.495, 0.4106, 0.6816], ["La", 0.7292, 0.8349, 0.7728], ["La", 0.47, 0.1284, 0.8674], ["O", 0.9479, 0.6207, 0.8423], ["O", 0.1576, 0.3055, 0.6698], ["O", 0.8326, 0.2309, 0.7259], ["Y", 0.7444, 0.1563, 0.8134], ["O", 0.2473, 0.7642, 0.7099], ["O", 0.9036, 0.9962, 0.6712], ["La", 0.1232, 0.8424, 0.8668], ["La", 0.9286, 0.5914, 0.7778], ["O", 0.9882, 0.8286, 0.9145], ["La", 0.2778, 0.2719, 0.7114], ["O", 0.8314, 0.6684, 0.612], ["La", 0.0698, 0.3401, 0.9301], ["O", 0.5963, 0.9678, 0.84], ["O", 0.8645, 0.3495, 0.7831], ["La", 0.4838, 0.435, 0.7952], ["O", 0.9967, 0.4677, 0.9648], ["La", 0.3785, 0.7814, 0.8234], ["N", 0.2011, 0.4509, 0.7328], ["La", 0.928, 0.5956, 0.9354], ["La", 0.7585, 0.8157, 0.6392], ["N", 0.0619, 0.5285, 0.9064], ["O", 0.4638, 0.9948, 0.9631], ["O", 0.166, 0.3299, 0.6144], ["La", 0.7092, 0.0015, 0.6998], ["O", 0.2607, 0.6838, 0.8628], ["Y", 0.7519, 0.007, 0.875], ["La", 0.4571, 0.4045, 0.9439], ["O", 0.4471, 0.2775, 0.907], ["O", 0.5536, 0.1561, 0.7937], ["La", 0.3651, 0.5176, 0.6494], ["La", 0.3027, 0.0262, 0.7859], ["O", 0.8053, 0.6915, 0.9647], ["O", 0.0571, 0.0882, 0.7345], ["O", 0.8936, 0.2047, 0.8484], ["O", 0.9842, 0.9821, 0.613], ["O", 0.7342, 0.7945, 0.7252], ["O", 0.7865, 0.6843, 0.7967], ["La", 0.0014, 0.8939, 0.705], ["N", 0.2953, 0.9488, 0.8321], ["Y", 0.9605, 0.6212, 0.6411], ["O", 0.1558, 0.5863, 0.6598], ["N", 0.5486, 0.4589, 0.8415], ["O", 0.67, 0.3524, 0.9621], ["N", 0.7361, 0.9939, 0.9713], ["O", 0.216, 0.7455, 0.7801], ["O", 0.3349, 0.1727, 0.616], ["Y", 0.3763, 0.9958, 0.7088], ["O", 0.3268, 0.9292, 0.9001], ["Y", 0.3593, 0.3722, 0.8723], ["O", 0.3474, 0.6588, 0.9633], ["La", 0.3517, 0.6986, 0.747], ["O", 0.6651, 0.4485, 0.7555], ["La", 0.0399, 0.4648, 0.8589], ["O", 0.8573, 0.4097, 0.6674], ["O", 0.2547, 0.2134, 0.7957], ["O", 0.4155, 0.1613, 0.7396], ["La", 0.548, 0.2496, 0.6491], ["La", 0.0714, 0.1342, 0.833], ["O", 0.02, 0.0099, 0.9665], ["Y", 0.8389, 0.8983, 0.9369], ["O", 0.5117, 0.5138, 0.6146], ["La", 0.34, 0.7072, 0.9132], ["O", 0.1968, 0.3765, 0.8452], ["O", 0.8552, 0.703, 0.6715], ["O", 0.8373, 0.1583, 0.6141], ["N", 0.2297, 0.0554, 0.6825], ["O", 0.3276, 0.4706, 0.9112], ["La", 0.0481, 0.5155, 0.704], ["O", 0.2082, 0.3395, 0.9667], ["Y", 0.6492, 0.2333, 0.752], ["Y", 0.1416, 0.1206, 0.6446], ["O", 0.6168, 0.8614, 0.9135], ["O", 0.8865, 0.106, 0.9165], ["O", 0.8589, 0.0635, 0.7923]]}, "structure_after_r2scan": {"lattice_angstrom": [[9.228, 5.328, 0.0], [-9.228, 5.328, 0.0], [0.0, 0.0, 47.353]], "sites_fractional": [["Si", 0.0007, 0.4969, 0.5773], ["Si", 0.1659, 0.8297, 0.5807], ["Si", 0.0007, 0.996, 0.5789], ["Si", 0.1668, 0.3319, 0.5795], ["Si", 0.3336, 0.6642, 0.5789], ["Si", 0.3351, 0.1677, 0.5811], ["Si", 0.5006, 0.4996, 0.5803], ["Si", 0.6655, 0.8333, 0.5699], ["Si", 0.5019, 0.0057, 0.5797], ["Si", 0.6708, 0.3363, 0.5787], ["Si", 0.8368, 0.6668, 0.5781], ["Si", 0.8325, 0.1658, 0.5799], ["C", 0.1684, 0.6661, 0.5656], ["C", 0.3322, 0.9995, 0.5668], ["C", 0.1672, 0.1652, 0.5665], ["C", 0.3343, 0.4986, 0.566], ["C", 0.499, 0.8351, 0.5654], ["C", 0.5009, 0.3338, 0.5664], ["C", 0.6671, 0.6658, 0.5654], ["C", 0.8345, 0.9999, 0.5653], ["C", 0.6684, 0.1676, 0.5656], ["C", 0.8355, 0.5013, 0.5646], ["C", 0.0023, 0.8325, 0.5653], ["C", 0.0001, 0.3298, 0.5652], ["Si", 0.1668, 0.6665, 0.5259], ["Si", 0.3327, 0.0004, 0.5266], ["Si", 0.1674, 0.1663, 0.5263], ["Si", 0.3327, 0.4987, 0.5261], ["Si", 0.4989, 0.8338, 0.5248], ["Si", 0.4991, 0.3327, 0.5264], ["Si", 0.6665, 0.6656, 0.5248], ["Si", 0.8343, 0.0009, 0.5248], ["Si", 0.667, 0.1674, 0.526], ["Si", 0.834, 0.5003, 0.5254], ["Si", 0.0016, 0.8332, 0.5258], ["Si", 0.9999, 0.3327, 0.5258], ["C", 0.1667, 0.5, 0.5124], ["C", 0.3333, 0.8333, 0.5124], ["C", 0.1667, 1.0, 0.5124], ["C", 0.3333, 0.3333, 0.5124], ["C", 0.5, 0.6667, 0.5124], ["C", 0.5, 0.1667, 0.5124], ["C", 0.6667, 0.5, 0.5124], ["C", 0.8333, 0.8333, 0.5124], ["C", 0.6667, 1.0, 0.5124], ["C", 0.8333, 0.3333, 0.5124], ["C", 0.0, 0.6667, 0.5124], ["C", 0.0, 0.1667, 0.5124], ["Si", 0.1667, 0.5, 0.4724], ["Si", 0.3333, 0.8333, 0.4724], ["Si", 0.1667, 1.0, 0.4724], ["Si", 0.3333, 0.3333, 0.4724], ["Si", 0.5, 0.6667, 0.4724], ["Si", 0.5, 0.1667, 0.4724], ["Si", 0.6667, 0.5, 0.4724], ["Si", 0.8333, 0.8333, 0.4724], ["Si", 0.6667, 1.0, 0.4724], ["Si", 0.8333, 0.3333, 0.4724], ["Si", 0.0, 0.6667, 0.4724], ["Si", 0.0, 0.1667, 0.4724], ["C", 0.1667, 0.6667, 0.4591], ["C", 0.3333, 0.0, 0.4591], ["C", 0.1667, 0.1667, 0.4591], ["C", 0.3333, 0.5, 0.4591], ["C", 0.5, 0.8333, 0.4591], ["C", 0.5, 0.3333, 0.4591], ["C", 0.6667, 0.6667, 0.4591], ["C", 0.8333, 0.0, 0.4591], ["C", 0.6667, 0.1667, 0.4591], ["C", 0.8333, 0.5, 0.4591], ["C", 0.0, 0.8333, 0.4591], ["C", 0.0, 0.3333, 0.4591], ["Si", 0.1667, 0.6667, 0.4192], ["Si", 0.3333, 0.0, 0.4192], ["Si", 0.1667, 0.1667, 0.4192], ["Si", 0.3333, 0.5, 0.4192], ["Si", 0.5, 0.8333, 0.4192], ["Si", 0.5, 0.3333, 0.4192], ["Si", 0.6667, 0.6667, 0.4192], ["Si", 0.8333, 0.0, 0.4192], ["Si", 0.6667, 0.1667, 0.4192], ["Si", 0.8333, 0.5, 0.4192], ["Si", 0.0, 0.8333, 0.4192], ["Si", 0.0, 0.3333, 0.4192], ["C", 1.0, 0.5, 0.406], ["C", 0.1667, 0.8333, 0.406], ["C", 0.0, 0.0, 0.406], ["C", 0.1667, 0.3333, 0.406], ["C", 0.3333, 0.6667, 0.406], ["C", 0.3333, 0.1667, 0.406], ["C", 0.5, 0.5, 0.406], ["C", 0.6667, 0.8333, 0.406], ["C", 0.5, 1.0, 0.406], ["C", 0.6667, 0.3333, 0.406], ["C", 0.8333, 0.6667, 0.406], ["C", 0.8333, 0.1667, 0.406], ["Si", 1.0, 0.5, 0.366], ["Si", 0.1667, 0.8333, 0.366], ["Si", 0.0, 0.0, 0.366], ["Si", 0.1667, 0.3333, 0.366], ["Si", 0.3333, 0.6667, 0.366], ["Si", 0.3333, 0.1667, 0.366], ["Si", 0.5, 0.5, 0.366], ["Si", 0.6667, 0.8333, 0.366], ["Si", 0.5, 1.0, 0.366], ["Si", 0.6667, 0.3333, 0.366], ["Si", 0.8333, 0.6667, 0.366], ["Si", 0.8333, 0.1667, 0.366], ["C", 0.1667, 0.6667, 0.3527], ["C", 0.3333, 0.0, 0.3527], ["C", 0.1667, 0.1667, 0.3527], ["C", 0.3333, 0.5, 0.3527], ["C", 0.5, 0.8333, 0.3527], ["C", 0.5, 0.3333, 0.3527], ["C", 0.6667, 0.6667, 0.3527], ["C", 0.8333, 0.0, 0.3527], ["C", 0.6667, 0.1667, 0.3527], ["C", 0.8333, 0.5, 0.3527], ["C", 0.0, 0.8333, 0.3527], ["C", 0.0, 0.3333, 0.3527], ["H", 0.1667, 0.6667, 0.3301], ["H", 0.3333, 0.0, 0.3301], ["H", 0.1667, 0.1667, 0.3301], ["H", 0.3333, 0.5, 0.3301], ["H", 0.5, 0.8333, 0.3301], ["H", 0.5, 0.3333, 0.3301], ["H", 0.6667, 0.6667, 0.3301], ["H", 0.8333, 0.0, 0.3301], ["H", 0.6667, 0.1667, 0.3301], ["H", 0.8333, 0.5, 0.3301], ["H", 0.0, 0.8333, 0.3301], ["H", 0.0, 0.3333, 0.3301], ["Si", 0.9997, 0.4948, 0.9983], ["Si", 0.1609, 0.828, 0.9982], ["Si", 0.0053, 0.0028, 0.0007], ["Si", 0.169, 0.3304, 0.9994], ["Si", 0.3396, 0.6691, 0.997], ["Si", 0.3356, 0.1724, 0.0008], ["Si", 0.5016, 0.5054, 0.0097], ["Si", 0.6746, 0.8652, 0.0006], ["Si", 0.4893, 0.9979, 0.9976], ["Si", 0.6728, 0.337, 0.9978], ["Si", 0.8258, 0.6732, 0.9986], ["Si", 0.8201, 0.1395, 0.0006], ["C", 0.1683, 0.6638, 0.0114], ["C", 0.3273, 0.9995, 0.0124], ["C", 0.17, 0.169, 0.0142], ["C", 0.3318, 0.5008, 0.0136], ["C", 0.4968, 0.8371, 0.0128], ["C", 0.5067, 0.3383, 0.0136], ["C", 0.6647, 0.6785, 0.0127], ["C", 0.8441, 0.9991, 0.0177], ["C", 0.6629, 0.1652, 0.0118], ["C", 0.8348, 0.5053, 0.0114], ["C", 0.9977, 0.8314, 0.0127], ["C", 0.9954, 0.3244, 0.011], ["Si", 0.1673, 0.6667, 0.0519], ["Si", 0.3315, 0.9989, 0.0524], ["Si", 0.1662, 0.1662, 0.0533], ["Si", 0.3319, 0.5002, 0.0539], ["Si", 0.499, 0.8342, 0.0526], ["Si", 0.5013, 0.3331, 0.054], ["Si", 0.6674, 0.6704, 0.0539], ["Si", 0.8354, 0.0002, 0.0552], ["Si", 0.6663, 0.1666, 0.0523], ["Si", 0.8345, 0.5014, 0.052], ["Si", 0.9998, 0.8326, 0.0526], ["Si", 0.9981, 0.3301, 0.0521], ["C", 0.1667, 0.5, 0.0664], ["C", 0.3333, 0.8333, 0.0664], ["C", 0.1667, 1.0, 0.0664], ["C", 0.3333, 0.3333, 0.0664], ["C", 0.5, 0.6667, 0.0664], ["C", 0.5, 0.1667, 0.0664], ["C", 0.6667, 0.5, 0.0664], ["C", 0.8333, 0.8333, 0.0664], ["C", 0.6667, 1.0, 0.0664], ["C", 0.8333, 0.3333, 0.0664], ["C", 0.0, 0.6667, 0.0664], ["C", 0.0, 0.1667, 0.0664], ["Si", 0.1667, 0.5, 0.1063], ["Si", 0.3333, 0.8333, 0.1063], ["Si", 0.1667, 1.0, 0.1063], ["Si", 0.3333, 0.3333, 0.1063], ["Si", 0.5, 0.6667, 0.1063], ["Si", 0.5, 0.1667, 0.1063], ["Si", 0.6667, 0.5, 0.1063], ["Si", 0.8333, 0.8333, 0.1063], ["Si", 0.6667, 1.0, 0.1063], ["Si", 0.8333, 0.3333, 0.1063], ["Si", 0.0, 0.6667, 0.1063], ["Si", 0.0, 0.1667, 0.1063], ["C", 0.1667, 0.6667, 0.1197], ["C", 0.3333, 0.0, 0.1197], ["C", 0.1667, 0.1667, 0.1197], ["C", 0.3333, 0.5, 0.1197], ["C", 0.5, 0.8333, 0.1197], ["C", 0.5, 0.3333, 0.1197], ["C", 0.6667, 0.6667, 0.1197], ["C", 0.8333, 0.0, 0.1197], ["C", 0.6667, 0.1667, 0.1197], ["C", 0.8333, 0.5, 0.1197], ["C", 0.0, 0.8333, 0.1197], ["C", 0.0, 0.3333, 0.1197], ["Si", 0.1667, 0.6667, 0.1595], ["Si", 0.3333, 0.0, 0.1595], ["Si", 0.1667, 0.1667, 0.1595], ["Si", 0.3333, 0.5, 0.1595], ["Si", 0.5, 0.8333, 0.1595], ["Si", 0.5, 0.3333, 0.1595], ["Si", 0.6667, 0.6667, 0.1595], ["Si", 0.8333, 0.0, 0.1595], ["Si", 0.6667, 0.1667, 0.1595], ["Si", 0.8333, 0.5, 0.1595], ["Si", 0.0, 0.8333, 0.1595], ["Si", 0.0, 0.3333, 0.1595], ["C", 1.0, 0.5, 0.1727], ["C", 0.1667, 0.8333, 0.1727], ["C", 0.0, 0.0, 0.1727], ["C", 0.1667, 0.3333, 0.1727], ["C", 0.3333, 0.6667, 0.1727], ["C", 0.3333, 0.1667, 0.1727], ["C", 0.5, 0.5, 0.1727], ["C", 0.6667, 0.8333, 0.1727], ["C", 0.5, 1.0, 0.1727], ["C", 0.6667, 0.3333, 0.1727], ["C", 0.8333, 0.6667, 0.1727], ["C", 0.8333, 0.1667, 0.1727], ["Si", 1.0, 0.5, 0.2127], ["Si", 0.1667, 0.8333, 0.2127], ["Si", 0.0, 0.0, 0.2127], ["Si", 0.1667, 0.3333, 0.2127], ["Si", 0.3333, 0.6667, 0.2127], ["Si", 0.3333, 0.1667, 0.2127], ["Si", 0.5, 0.5, 0.2127], ["Si", 0.6667, 0.8333, 0.2127], ["Si", 0.5, 1.0, 0.2127], ["Si", 0.6667, 0.3333, 0.2127], ["Si", 0.8333, 0.6667, 0.2127], ["Si", 0.8333, 0.1667, 0.2127], ["C", 0.1667, 0.6667, 0.226], ["C", 0.3333, 0.0, 0.226], ["C", 0.1667, 0.1667, 0.226], ["C", 0.3333, 0.5, 0.226], ["C", 0.5, 0.8333, 0.226], ["C", 0.5, 0.3333, 0.226], ["C", 0.6667, 0.6667, 0.226], ["C", 0.8333, 0.0, 0.226], ["C", 0.6667, 0.1667, 0.226], ["C", 0.8333, 0.5, 0.226], ["C", 0.0, 0.8333, 0.226], ["C", 0.0, 0.3333, 0.226], ["H", 0.1667, 0.6667, 0.2486], ["H", 0.3333, 0.0, 0.2486], ["H", 0.1667, 0.1667, 0.2486], ["H", 0.3333, 0.5, 0.2486], ["H", 0.5, 0.8333, 0.2486], ["H", 0.5, 0.3333, 0.2486], ["H", 0.6667, 0.6667, 0.2486], ["H", 0.8333, 0.0, 0.2486], ["H", 0.6667, 0.1667, 0.2486], ["H", 0.8333, 0.5, 0.2486], ["H", 0.0, 0.8333, 0.2486], ["H", 0.0, 0.3333, 0.2486], ["La", 0.6794, 0.5884, 0.7127], ["O", 0.5018, 0.008, 0.6137], ["Y", 0.6689, 0.1407, 0.9423], ["O", 0.2002, 0.1654, 0.8717], ["O", 0.4676, 0.7167, 0.7887], ["La", 0.2092, 0.0307, 0.9349], ["O", 0.8662, 0.5651, 0.7343], ["O", 0.3543, 0.2036, 0.9672], ["O", 0.6149, 0.1287, 0.8998], ["Y", 0.9824, 0.3263, 0.6417], ["O", 0.6833, 0.3464, 0.6125], ["O", 0.8665, 0.9261, 0.8557], ["O", 0.5515, 0.7751, 0.6639], ["O", 0.3496, 0.6741, 0.6129], ["O", 0.9973, 0.487, 0.6114], ["O", 0.1454, 0.8192, 0.9636], ["Y", 0.7533, 0.6949, 0.8403], ["La", 0.3572, 0.8411, 0.646], ["La", 0.0128, 0.2564, 0.7586], ["O", 0.5186, 0.9125, 0.7317], ["O", 0.1564, 0.8134, 0.6153], ["O", 0.5344, 0.0577, 0.6759], ["O", 0.497, 0.4264, 0.6807], ["La", 0.7017, 0.8696, 0.7712], ["La", 0.457, 0.1531, 0.8708], ["O", 0.9408, 0.6626, 0.8391], ["O", 0.1608, 0.3153, 0.6699], ["O", 0.8124, 0.2282, 0.7298], ["Y", 0.7421, 0.1974, 0.8148], ["O", 0.1858, 0.7877, 0.7171], ["O", 0.9114, 0.0042, 0.6704], ["La", 0.0946, 0.8897, 0.8666], ["La", 0.9349, 0.6382, 0.7832], ["O", 0.9763, 0.854, 0.9144], ["La", 0.2884, 0.2842, 0.7125], ["O", 0.8335, 0.6703, 0.6122], ["La", 0.071, 0.3696, 0.9278], ["O", 0.588, 0.0283, 0.8445], ["O", 0.8499, 0.3939, 0.7878], ["La", 0.4352, 0.4732, 0.797], ["O", 0.9961, 0.4802, 0.964], ["La", 0.38, 0.8407, 0.8249], ["N", 0.1833, 0.464, 0.735], ["La", 0.9435, 0.6308, 0.9346], ["La", 0.7682, 0.8177, 0.6405], ["N", 0.0474, 0.5455, 0.9035], ["O", 0.4678, 0.9964, 0.9634], ["O", 0.1666, 0.3308, 0.6143], ["La", 0.7053, 0.0074, 0.6987], ["O", 0.2916, 0.7131, 0.8642], ["Y", 0.7416, 0.0392, 0.8781], ["La", 0.445, 0.44, 0.9441], ["O", 0.439, 0.3169, 0.908], ["O", 0.5516, 0.153, 0.789], ["La", 0.3684, 0.523, 0.6494], ["La", 0.3007, 0.0679, 0.7852], ["O", 0.7912, 0.6836, 0.9648], ["O", 0.0749, 0.1032, 0.7353], ["O", 0.8925, 0.2456, 0.8516], ["O", 0.9861, 0.9844, 0.613], ["O", 0.7562, 0.8291, 0.7261], ["O", 0.7797, 0.733, 0.7955], ["La", 0.0133, 0.9044, 0.7057], ["N", 0.2846, 0.0002, 0.8333], ["Y", 0.9615, 0.62, 0.6418], ["O", 0.1524, 0.6075, 0.6624], ["N", 0.5369, 0.4905, 0.8408], ["O", 0.6756, 0.3362, 0.9634], ["N", 0.7299, 0.9994, 0.9723], ["O", 0.194, 0.7843, 0.7838], ["O", 0.3362, 0.1739, 0.616], ["Y", 0.3751, 0.0007, 0.7093], ["O", 0.2935, 0.9494, 0.8992], ["Y", 0.3533, 0.4091, 0.872], ["O", 0.361, 0.6617, 0.9634], ["La", 0.3106, 0.7097, 0.7502], ["O", 0.5776, 0.4606, 0.7561], ["La", 0.0539, 0.5131, 0.856], ["O", 0.8513, 0.3984, 0.6662], ["O", 0.2212, 0.2374, 0.7922], ["O", 0.4251, 0.1715, 0.7378], ["La", 0.5513, 0.2591, 0.6498], ["La", 0.0575, 0.1654, 0.8334], ["O", 0.01, 0.0117, 0.9665], ["Y", 0.8214, 0.9137, 0.9359], ["O", 0.5132, 0.5168, 0.6144], ["La", 0.3673, 0.7594, 0.9129], ["O", 0.2035, 0.4127, 0.8404], ["O", 0.8604, 0.707, 0.6731], ["O", 0.8376, 0.156, 0.6139], ["N", 0.2379, 0.0726, 0.683], ["O", 0.3226, 0.5038, 0.9113], ["La", 0.0182, 0.5086, 0.7056], ["O", 0.1973, 0.3412, 0.9655], ["Y", 0.6615, 0.2999, 0.7535], ["Y", 0.1439, 0.1274, 0.6449], ["O", 0.6215, 0.8474, 0.909], ["O", 0.8706, 0.1313, 0.9192], ["O", 0.8452, 0.0913, 0.7949]]}, "definitions": "The barrier for holes is the channel's valence edge less the insulator's, and that for electrons is the insulator's conduction edge less the channel's. By our own rule, the glass's valence edge passes over one filled level for every 20 anions, which in oxides usually puts it 0.2 to 0.7 eV under the highest, and with nitrogen can put it further. Its conduction edge passes over up to as many empty levels that are spread over fewer than ten atoms.", "notes_on_the_results": {"caveats": ["Half or more of this design's stacks partly crystallised, so its mean barriers aren't those of a wholly amorphous insulator."]}, "run_times": ["r²SCAN and HSE06 on the channel's crystal (8 atoms): 8 s on 16 vCPUs (Intel Xeon).", "melt, quench and vibrations of the glass with PET-MAD, 6 runs (97 atoms): 717 to 2,381 s each on 4 vCPUs (AMD EPYC, Intel Xeon).", "r²SCAN relaxation of the glass in the DFT code, 6 runs (97 atoms): 294 to 892 s each on 16 vCPUs (AMD EPYC, Intel Xeon).", "levels of the glass in the DFT code, once with HSE06 and twice with dielectric-dependent PBE0, 6 runs (97 atoms): 298 to 905 s each on 16 vCPUs (AMD EPYC, Intel Xeon).", "melt and quench of the insulator on the channel with PET-MAD, 10 runs (267 atoms): 892 to 1,541 s each on 16 vCPUs (AMD EPYC, Intel Xeon).", "r²SCAN relaxation of the stack in the DFT code, 10 runs (363 atoms): 247 to 696 s each on 16 vCPUs (AMD EPYC, Intel Xeon)."]}